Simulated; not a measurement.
{"formula": "Cs3Rb2KH6", "space_group": "C2/m", "property": "orbital make-up of the electronic states", "method": {"name": "r²SCAN+rVV10, with Löwdin's projections of the states", "program": "our DFT code", "known_error": "In our tests on 61 crystals, our DFT code and VASP agreed within 0.05 eV on a centre and 1 point on a share nine times in ten, but another choice of orbitals often changes a share by 10 to 60% of itself, and typically moves a centre by 0.1 eV, or by 0.3 for an early metal's d and 0.7 for a metal's p."}, "notes": ["Our DFT code projects the states on free atoms' orbitals, made orthogonal by Löwdin's method, and our own script averages over energy, so counts and shares are approximate.", "A shell's centre is the mean energy of the middle 80% of its filled states, over all its element's atoms, and its marks are the means around their 10% and 90% points. Its count includes its share of the bonds, so a formally empty shell has one too.", "Energies are from the valence-band top, and states are counted down to −12 eV, or −17 for Cs 5p, Rb 4p and K 3p. A shell may have gaps between its marks, so its centre is a mean and needn't be a level. Weight in a distant band can pull a mark far out, and the centre too.", "The shares of the highest filled and the lowest empty state are means over any states that are degenerate with them. Those within 0.3 eV can differ, since a flatter band nearby can outweigh that state.", "The empty d shell of Cs isn't projected on, so the other atoms' shares take in part of that weight.", "These states are calculated without spin–orbit coupling, which would split Cs 5p and Rb 4p.", "The remaining notes are on the crystal's structure and ground state.", "The gap in r²SCAN+rVV10 is typically 20 to 30% too narrow, by our tests."], "caution": "Some of these results are doubtful; see the notes after them.", "structure": {"cell": {"a": 18.746, "b": 4.261, "c": 8.625, "beta": 104.19}, "sites": [["Cs", "2a", 0, 0, 0], ["Cs", "4i", 0.3329, 0, 0.6646], ["Rb", "4i", 0.3346, 0, 0.1691], ["K", "2c", 0, 0, 0.5], ["H", "4i", 0.1586, 0, 0.5894], ["H", "4i", 0.17, 0, 0.0749], ["H", "4i", 0.4975, 0, 0.2685]], "relaxed_in": "r²SCAN+rVV10", "starting_structure": "a calculated one from the Alexandria database"}, "values": {"filled_shells": {"Cs 5p": {"electrons_per_atom": 6.0, "centre_eV": -8.42, "lower_mark_eV": -8.9, "upper_mark_eV": -8.1}, "Rb 4p": {"electrons_per_atom": 6.0, "centre_eV": -10.62, "lower_mark_eV": -10.7, "upper_mark_eV": -10.5}, "K 3p": {"electrons_per_atom": 6.0, "centre_eV": -13.32, "lower_mark_eV": -13.4, "upper_mark_eV": -13.3}, "H 1s": {"electrons_per_atom": 1.6, "centre_eV": -0.63, "lower_mark_eV": -1.1, "upper_mark_eV": -0.3}}, "shares_within_0.3_eV_of_the_valence_band_top_percent": {"H 1s": 89, "the rest": 11}, "shares_within_0.3_eV_of_the_conduction_band_bottom_percent": {"H 1s": 2, "the rest": 98}, "shares_of_the_highest_filled_state_percent": {"H 1s": 93, "the rest": 7}, "shares_of_the_lowest_empty_state_percent": {"the rest": 100}}, "ground_state": {"method": "r²SCAN+rVV10", "program": "our DFT code", "energy_above_hull_meV_per_atom": 13, "magnetic_order": "none"}, "notes_on_the_results": {"notes": ["The highest energy at which Cs 5p holds most of the states is −8.00 eV, and the next band begins 6.10 eV above that. The highest energy at which Rb 4p holds most of the states is −10.40 eV, and the next band begins 1.35 eV above that. The highest energy at which K 3p holds most of the states is −13.20 eV, and the next band begins 2.40 eV above that.", "The rest of the states lies in shells that aren't named, such as most elements' outer s, or in no orbital, as between the atoms. At the conduction-band bottom it is so large that the named shells are a poor description. Most metals' empty p shells aren't projected on, so their neighbours' counts and shares take in part of that weight."]}, "run_times": {"this_property": ["Our DFT code, r²SCAN+rVV10 single point with density of states (12 atoms, 108 k-points, 1,372-point k-mesh for the density of states): 79 s on 16 vCPUs (Intel Xeon)."]}}